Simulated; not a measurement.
{"formula": "C18H10Ca2CuO14", "space_group": "P-1", "property": "infrared spectrum", "method": {"name": "r²SCAN+rVV10, from the harmonic vibrations at Γ and the Born charges, with those charges from Berry phases, and with the electronic permittivity in HSE06", "program": "dft", "known_error": "In our tests of r²SCAN on 200 measured infrared and Raman lines of 41 crystals, half of the frequencies were within 1.6% and nine in ten within 7%, soft ones worst, but no intensity was compared with a measurement; none of those tests was on a magnet."}, "notes": ["In our tests HSE06's electronic permittivity was 5% below the measured one in MnO, and 7 to 25% below PBEsol+U's in four oxides.", "By symmetry, the optical modes are 66Ag, seen in Raman spectra alone; and 66Au, seen in infrared spectra alone.", "Only a few kinds of bond are examined in naming a mode's motion, so it may also stretch others.", "The lines are at their harmonic, transverse frequencies. Stability away from Γ wasn't calculated. Intensities are areas, averaged over directions and for a mole of the formula as it's written. A relative one has the largest as 100, and is null where symmetry forbids the line. Only the main shares of the kinetic energy are given.", "Harmonic stretches of bonds to H lie several per cent above the real ones.", "The remaining notes are on the crystal's structure and ground state.", "r²SCAN binds monovalent Cu in oxides too weakly against divalent Cu and the metal, by about 0.1 eV for each Cu atom in our test against measurement. So it makes Cu₂O unstable against CuO and Cu, though the real one is stable.", "Without a U, the gap in r²SCAN+rVV10 of a compound with moments on an open d shell can be several times too narrow.", "r²SCAN+rVV10 can choose the wrong magnetic order, or give one to a crystal that really has none."], "caution": "Some of these results are doubtful; see the notes after them.", "structure": {"cell": {"a": 6.497, "b": 8.729, "c": 8.873, "alpha": 103.27, "beta": 110.47, "gamma": 92.68}, "sites": [["Ca", "2i", 0.3641, 0.206, 0.4122], ["Cu", "1a", 0, 0, 0], ["H", "2i", 0.0682, 1.0076, 0.6852], ["H", "2i", 0.1077, 0.8347, 0.6096], ["H", "2i", 0.1664, 0.3267, 0.7251], ["H", "2i", 0.3055, 0.5807, 0.2312], ["H", "2i", 0.3355, 0.8329, 0.8753], ["C", "2i", 0.1845, 0.292, 0.0309], ["C", "2i", 0.2099, 0.4377, 0.8212], ["C", "2i", 0.229, 0.4388, 0.9823], ["C", "2i", 0.2524, 0.5792, 0.7827], ["C", "2i", 0.268, 0.5722, 0.6169], ["C", "2i", 0.2904, 0.5817, 0.1058], ["C", "2i", 0.3019, 0.7226, 0.9043], ["C", "2i", 0.3219, 0.7235, 0.0662], ["C", "2i", 0.3754, 0.8746, 0.1978], ["O", "2i", 0.0057, 0.0993, 0.3738], ["O", "2i", 0.1084, 0.161, 0.9157], ["O", "2i", 0.2151, 0.3035, 0.1795], ["O", "2i", 0.2709, 0.4392, 0.5287], ["O", "2i", 0.301, 0.9988, 0.1558], ["O", "2i", 0.2884, 0.7025, 0.578], ["O", "2i", 0.4905, 0.8829, 0.3459]], "relaxed_in": "r²SCAN+rVV10", "starting_structure": "a measured one from the Crystallography Open Database"}, "values": {"infrared_active_lines": 66, "strongest_line_cm-1": 3300, "its_intensity_km_per_mol": 3257, "total_intensity_km_per_mol": 22819, "highest_polar_longitudinal_frequency_cm-1": 3751, "lines": [{"frequency_cm-1": 67, "symmetry": "Au", "relative_intensity": 5, "raman_active": false, "kinetic_energy": "O 62%, Cu 20%"}, {"frequency_cm-1": 70, "symmetry": "Ag", "relative_intensity": null, "raman_active": true, "kinetic_energy": "O 54%, C 28%, Ca 16%"}, {"frequency_cm-1": 82, "symmetry": "Ag", "relative_intensity": null, "raman_active": true, "kinetic_energy": "O 61%, Ca 22%, C 16%"}, {"frequency_cm-1": 84, "symmetry": "Au", "relative_intensity": 0, "raman_active": false, "kinetic_energy": "O 60%"}, {"frequency_cm-1": 88, "symmetry": "Ag", "relative_intensity": null, "raman_active": true, "kinetic_energy": "O 64%, C 22%"}, {"frequency_cm-1": 93, "symmetry": "Au", "relative_intensity": 0, "raman_active": false, "kinetic_energy": "O 77%, C 15%"}, {"frequency_cm-1": 98, "symmetry": "Ag", "relative_intensity": null, "raman_active": true, "kinetic_energy": "O 50%, C 35%"}, {"frequency_cm-1": 103, "symmetry": "Au", "relative_intensity": 0, "raman_active": false, "kinetic_energy": "O 69%, Cu 18%"}, {"frequency_cm-1": 114, "symmetry": "Au", "relative_intensity": 0, "raman_active": false, "kinetic_energy": "O 48%, C 31%, Cu 17%"}, {"frequency_cm-1": 114, "symmetry": "Ag", "relative_intensity": null, "raman_active": true, "kinetic_energy": "O 85%", "motion": "shifts H₂O groups"}, {"frequency_cm-1": 122, "symmetry": "Ag", "relative_intensity": null, "raman_active": true, "kinetic_energy": "O 65%, C 28%"}, {"frequency_cm-1": 126, "symmetry": "Ag", "relative_intensity": null, "raman_active": true, "kinetic_energy": "O 80%, C 19%"}, {"frequency_cm-1": 132, "symmetry": "Au", "relative_intensity": 1, "raman_active": false, "kinetic_energy": "O 56%, Ca 20%"}, {"frequency_cm-1": 138, "symmetry": "Ag", "relative_intensity": null, "raman_active": true, "kinetic_energy": "O 67%, C 17%"}, {"frequency_cm-1": 146, "symmetry": "Au", "relative_intensity": 0, "raman_active": false, "kinetic_energy": "O 58%, C 24%", "motion": "bends C₉H₃O₆ groups"}, {"frequency_cm-1": 155, "symmetry": "Au", "relative_intensity": 2, "raman_active": false, "kinetic_energy": "O 58%, Cu 23%"}, {"frequency_cm-1": 172, "symmetry": "Au", "relative_intensity": 2, "raman_active": false, "kinetic_energy": "O 62%"}, {"frequency_cm-1": 176, "symmetry": "Ag", "relative_intensity": null, "raman_active": true, "kinetic_energy": "O 71%"}, {"frequency_cm-1": 178, "symmetry": "Ag", "relative_intensity": null, "raman_active": true, "kinetic_energy": "O 51%, C 41%", "motion": "bends C₉H₃O₆ groups"}, {"frequency_cm-1": 188, "symmetry": "Ag", "relative_intensity": null, "raman_active": true, "kinetic_energy": "O 47%, C 44%", "motion": "bends C₉H₃O₆ groups"}, {"frequency_cm-1": 198, "symmetry": "Au", "relative_intensity": 3, "raman_active": false, "kinetic_energy": "O 54%, Ca 19%, Cu 18%"}, {"frequency_cm-1": 204, "symmetry": "Au", "relative_intensity": 1, "raman_active": false, "kinetic_energy": "O 69%", "motion": "bends C₉H₃O₆ groups"}, {"frequency_cm-1": 205, "symmetry": "Ag", "relative_intensity": null, "raman_active": true, "kinetic_energy": "C 41%, Ca 30%, O 25%"}, {"frequency_cm-1": 210, "symmetry": "Ag", "relative_intensity": null, "raman_active": true, "kinetic_energy": "O 76%, C 20%", "motion": "bends C₉H₃O₆ groups"}, {"frequency_cm-1": 213, "symmetry": "Au", "relative_intensity": 1, "raman_active": false, "kinetic_energy": "C 62%, O 21%", "motion": "bends C₉H₃O₆ groups"}, {"frequency_cm-1": 221, "symmetry": "Ag", "relative_intensity": null, "raman_active": true, "kinetic_energy": "O 67%, C 21%", "motion": "bends C₉H₃O₆ groups"}, {"frequency_cm-1": 226, "symmetry": "Ag", "relative_intensity": null, "raman_active": true, "kinetic_energy": "Ca 44%, C 36%"}, {"frequency_cm-1": 226, "symmetry": "Au", "relative_intensity": 9, "raman_active": false, "kinetic_energy": "O 45%, Ca 37%"}, {"frequency_cm-1": 229, "symmetry": "Au", "relative_intensity": 0, "raman_active": false, "kinetic_energy": "C 56%, O 27%", "motion": "bends C₉H₃O₆ groups"}, {"frequency_cm-1": 239, "symmetry": "Ag", "relative_intensity": null, "raman_active": true, "kinetic_energy": "C 37%, Ca 32%, O 26%"}, {"frequency_cm-1": 246, "symmetry": "Au", "relative_intensity": 4, "raman_active": false, "kinetic_energy": "O 52%, C 25%"}, {"frequency_cm-1": 255, "symmetry": "Ag", "relative_intensity": null, "raman_active": true, "kinetic_energy": "O 49%, C 26%, Ca 20%", "motion": "bends C₉H₃O₆ groups"}, {"frequency_cm-1": 260, "symmetry": "Au", "relative_intensity": 10, "raman_active": false, "kinetic_energy": "O 43%, C 24%, Ca 22%", "motion": "bends C₉H₃O₆ groups"}, {"frequency_cm-1": 264, "symmetry": "Au", "relative_intensity": 14, "raman_active": false, "kinetic_energy": "Ca 35%, O 28%, C 21%"}, {"frequency_cm-1": 272, "symmetry": "Ag", "relative_intensity": null, "raman_active": true, "kinetic_energy": "O 60%, C 23%", "motion": "bends C₉H₃O₆ groups"}, {"frequency_cm-1": 286, "symmetry": "Au", "relative_intensity": 5, "raman_active": false, "kinetic_energy": "O 48%, C 25%"}, {"frequency_cm-1": 298, "symmetry": "Ag", "relative_intensity": null, "raman_active": true, "kinetic_energy": "O 66%, C 23%", "motion": "bends C₉H₃O₆ groups"}, {"frequency_cm-1": 316, "symmetry": "Au", "relative_intensity": 9, "raman_active": false, "kinetic_energy": "O 43%, H 36%, Ca 15%"}, {"frequency_cm-1": 333, "symmetry": "Au", "relative_intensity": 3, "raman_active": false, "kinetic_energy": "O 52%, Cu 30%"}, {"frequency_cm-1": 341, "symmetry": "Ag", "relative_intensity": null, "raman_active": true, "kinetic_energy": "O 59%, Ca 30%", "motion": "shifts H₂O groups"}, {"frequency_cm-1": 351, "symmetry": "Ag", "relative_intensity": null, "raman_active": true, "kinetic_energy": "O 53%, C 40%", "motion": "bends C₉H₃O₆ groups"}, {"frequency_cm-1": 352, "symmetry": "Au", "relative_intensity": 6, "raman_active": false, "kinetic_energy": "O 35%, H 30%, Ca 18%"}, {"frequency_cm-1": 368, "symmetry": "Au", "relative_intensity": 3, "raman_active": false, "kinetic_energy": "O 44%, C 30%", "motion": "bends C₉H₃O₆ groups"}, {"frequency_cm-1": 388, "symmetry": "Ag", "relative_intensity": null, "raman_active": true, "kinetic_energy": "O 70%, C 26%", "motion": "bends C₉H₃O₆ groups"}, {"frequency_cm-1": 388, "symmetry": "Au", "relative_intensity": 5, "raman_active": false, "kinetic_energy": "O 58%, C 28%", "motion": "bends C₉H₃O₆ groups"}, {"frequency_cm-1": 399, "symmetry": "Ag", "relative_intensity": null, "raman_active": true, "kinetic_energy": "O 62%, C 33%", "motion": "bends C₉H₃O₆ groups"}, {"frequency_cm-1": 404, "symmetry": "Au", "relative_intensity": 3, "raman_active": false, "kinetic_energy": "O 52%, C 37%", "motion": "bends C₉H₃O₆ groups"}, {"frequency_cm-1": 443, "symmetry": "Ag", "relative_intensity": null, "raman_active": true, "kinetic_energy": "H 61%, O 25%", "motion": "turns H₂O groups"}, {"frequency_cm-1": 448, "symmetry": "Au", "relative_intensity": 0, "raman_active": false, "kinetic_energy": "C 60%, O 29%", "motion": "bends C₉H₃O₆ groups"}, {"frequency_cm-1": 448, "symmetry": "Ag", "relative_intensity": null, "raman_active": true, "kinetic_energy": "C 44%, O 28%, H 28%", "motion": "bends C₉H₃O₆ groups"}, {"frequency_cm-1": 452, "symmetry": "Ag", "relative_intensity": null, "raman_active": true, "kinetic_energy": "C 50%, O 42%", "motion": "bends C₉H₃O₆ groups"}, {"frequency_cm-1": 464, "symmetry": "Au", "relative_intensity": 2, "raman_active": false, "kinetic_energy": "C 52%, O 38%", "motion": "bends C₉H₃O₆ groups"}, {"frequency_cm-1": 482, "symmetry": "Ag", "relative_intensity": null, "raman_active": true, "kinetic_energy": "C 74%", "motion": "bends C₉H₃O₆ groups"}, {"frequency_cm-1": 482, "symmetry": "Au", "relative_intensity": 2, "raman_active": false, "kinetic_energy": "C 58%, O 28%", "motion": "bends C₉H₃O₆ groups"}, {"frequency_cm-1": 547, "symmetry": "Ag", "relative_intensity": null, "raman_active": true, "kinetic_energy": "C 48%, O 46%", "motion": "bends C₉H₃O₆ groups"}, {"frequency_cm-1": 549, "symmetry": "Au", "relative_intensity": 2, "raman_active": false, "kinetic_energy": "C 48%, O 46%", "motion": "bends C₉H₃O₆ groups"}, {"frequency_cm-1": 563, "symmetry": "Ag", "relative_intensity": null, "raman_active": true, "kinetic_energy": "O 54%, C 42%", "motion": "bends C₉H₃O₆ groups"}, {"frequency_cm-1": 571, "symmetry": "Au", "relative_intensity": 3, "raman_active": false, "kinetic_energy": "O 56%, C 37%", "motion": "bends C₉H₃O₆ groups"}, {"frequency_cm-1": 610, "symmetry": "Ag", "relative_intensity": null, "raman_active": true, "kinetic_energy": "H 93%", "motion": "turns H₂O groups"}, {"frequency_cm-1": 615, "symmetry": "Au", "relative_intensity": 18, "raman_active": false, "kinetic_energy": "H 91%", "motion": "turns H₂O groups"}, {"frequency_cm-1": 641, "symmetry": "Ag", "relative_intensity": null, "raman_active": true, "kinetic_energy": "C 55%, O 33%", "motion": "bends C₉H₃O₆ groups"}, {"frequency_cm-1": 643, "symmetry": "Au", "relative_intensity": 0, "raman_active": false, "kinetic_energy": "C 54%, O 33%", "motion": "bends C₉H₃O₆ groups"}, {"frequency_cm-1": 687, "symmetry": "Ag", "relative_intensity": null, "raman_active": true, "kinetic_energy": "C 72%, H 23%", "motion": "bends C₉H₃O₆ groups"}, {"frequency_cm-1": 689, "symmetry": "Au", "relative_intensity": 0, "raman_active": false, "kinetic_energy": "C 69%, H 26%", "motion": "bends C₉H₃O₆ groups"}, {"frequency_cm-1": 718, "symmetry": "Au", "relative_intensity": 4, "raman_active": false, "kinetic_energy": "C 52%, O 40%", "motion": "bends C₉H₃O₆ groups"}, {"frequency_cm-1": 723, "symmetry": "Ag", "relative_intensity": null, "raman_active": true, "kinetic_energy": "C 51%, O 41%", "motion": "bends C₉H₃O₆ groups"}, {"frequency_cm-1": 736, "symmetry": "Ag", "relative_intensity": null, "raman_active": true, "kinetic_energy": "C 46%, O 42%", "motion": "bends C₉H₃O₆ groups"}, {"frequency_cm-1": 740, "symmetry": "Au", "relative_intensity": 13, "raman_active": false, "kinetic_energy": "C 51%, O 46%", "motion": "bends C₉H₃O₆ groups"}, {"frequency_cm-1": 746, "symmetry": "Au", "relative_intensity": 15, "raman_active": false, "kinetic_energy": "H 46%, C 42%", "motion": "bends C₉H₃O₆ groups"}, {"frequency_cm-1": 753, "symmetry": "Ag", "relative_intensity": null, "raman_active": true, "kinetic_energy": "H 63%, C 22%", "motion": "turns H₂O groups"}, {"frequency_cm-1": 772, "symmetry": "Ag", "relative_intensity": null, "raman_active": true, "kinetic_energy": "C 57%, H 31%", "motion": "bends C₉H₃O₆ groups"}, {"frequency_cm-1": 774, "symmetry": "Au", "relative_intensity": 10, "raman_active": false, "kinetic_energy": "H 54%, C 38%"}, {"frequency_cm-1": 803, "symmetry": "Ag", "relative_intensity": null, "raman_active": true, "kinetic_energy": "C 78%, O 17%", "motion": "bends C₉H₃O₆ groups"}, {"frequency_cm-1": 805, "symmetry": "Au", "relative_intensity": 0, "raman_active": false, "kinetic_energy": "C 76%, O 20%", "motion": "bends C₉H₃O₆ groups"}, {"frequency_cm-1": 818, "symmetry": "Au", "relative_intensity": 0, "raman_active": false, "kinetic_energy": "C 79%", "motion": "bends C₉H₃O₆ groups"}, {"frequency_cm-1": 819, "symmetry": "Ag", "relative_intensity": null, "raman_active": true, "kinetic_energy": "C 78%", "motion": "bends C₉H₃O₆ groups"}, {"frequency_cm-1": 821, "symmetry": "Ag", "relative_intensity": null, "raman_active": true, "kinetic_energy": "O 59%, C 38%", "motion": "bends C₉H₃O₆ groups"}, {"frequency_cm-1": 828, "symmetry": "Au", "relative_intensity": 1, "raman_active": false, "kinetic_energy": "O 57%, C 39%", "motion": "bends C₉H₃O₆ groups"}, {"frequency_cm-1": 941, "symmetry": "Ag", "relative_intensity": null, "raman_active": true, "kinetic_energy": "C 47%, H 44%", "motion": "bends C₉H₃O₆ groups"}, {"frequency_cm-1": 943, "symmetry": "Au", "relative_intensity": 1, "raman_active": false, "kinetic_energy": "C 46%, H 43%", "motion": "bends C₉H₃O₆ groups"}, {"frequency_cm-1": 949, "symmetry": "Au", "relative_intensity": 0, "raman_active": false, "kinetic_energy": "C 52%, O 28%, H 19%", "motion": "stretches C–C"}, {"frequency_cm-1": 949, "symmetry": "Ag", "relative_intensity": null, "raman_active": true, "kinetic_energy": "C 56%, O 32%", "motion": "stretches C–C"}, {"frequency_cm-1": 956, "symmetry": "Au", "relative_intensity": 0, "raman_active": false, "kinetic_energy": "H 56%, C 39%", "motion": "bends C₉H₃O₆ groups"}, {"frequency_cm-1": 957, "symmetry": "Ag", "relative_intensity": null, "raman_active": true, "kinetic_energy": "H 55%, C 38%", "motion": "bends C₉H₃O₆ groups"}, {"frequency_cm-1": 960, "symmetry": "Ag", "relative_intensity": null, "raman_active": true, "kinetic_energy": "C 49%, O 35%, H 16%", "motion": "stretches C–C"}, {"frequency_cm-1": 961, "symmetry": "Au", "relative_intensity": 0, "raman_active": false, "kinetic_energy": "C 50%, O 39%", "motion": "stretches C–C"}, {"frequency_cm-1": 972, "symmetry": "Au", "relative_intensity": 0, "raman_active": false, "kinetic_energy": "H 67%, C 32%", "motion": "bends C₉H₃O₆ groups"}, {"frequency_cm-1": 973, "symmetry": "Ag", "relative_intensity": null, "raman_active": true, "kinetic_energy": "H 65%, C 33%", "motion": "bends C₉H₃O₆ groups"}, {"frequency_cm-1": 1017, "symmetry": "Au", "relative_intensity": 0, "raman_active": false, "kinetic_energy": "C 90%", "motion": "stretches C–C"}, {"frequency_cm-1": 1017, "symmetry": "Ag", "relative_intensity": null, "raman_active": true, "kinetic_energy": "C 90%", "motion": "stretches C–C"}, {"frequency_cm-1": 1130, "symmetry": "Au", "relative_intensity": 3, "raman_active": false, "kinetic_energy": "H 67%, C 27%", "motion": "bends C₉H₃O₆ groups"}, {"frequency_cm-1": 1131, "symmetry": "Ag", "relative_intensity": null, "raman_active": true, "kinetic_energy": "H 66%, C 27%", "motion": "bends C₉H₃O₆ groups"}, {"frequency_cm-1": 1144, "symmetry": "Au", "relative_intensity": 2, "raman_active": false, "kinetic_energy": "H 67%, C 26%", "motion": "bends C₉H₃O₆ groups"}, {"frequency_cm-1": 1144, "symmetry": "Ag", "relative_intensity": null, "raman_active": true, "kinetic_energy": "H 67%, C 26%", "motion": "bends C₉H₃O₆ groups"}, {"frequency_cm-1": 1230, "symmetry": "Au", "relative_intensity": 1, "raman_active": false, "kinetic_energy": "C 70%, O 29%", "motion": "stretches C–C"}, {"frequency_cm-1": 1234, "symmetry": "Ag", "relative_intensity": null, "raman_active": true, "kinetic_energy": "C 73%, O 27%", "motion": "stretches C–C"}, {"frequency_cm-1": 1271, "symmetry": "Au", "relative_intensity": 0, "raman_active": false, "kinetic_energy": "H 80%, C 20%", "motion": "bends C₉H₃O₆ groups"}, {"frequency_cm-1": 1271, "symmetry": "Ag", "relative_intensity": null, "raman_active": true, "kinetic_energy": "H 80%, C 20%", "motion": "bends C₉H₃O₆ groups"}, {"frequency_cm-1": 1359, "symmetry": "Au", "relative_intensity": 74, "raman_active": false, "kinetic_energy": "C 63%, O 33%", "motion": "stretches C–O"}, {"frequency_cm-1": 1363, "symmetry": "Ag", "relative_intensity": null, "raman_active": true, "kinetic_energy": "C 68%, O 29%", "motion": "stretches C–O"}, {"frequency_cm-1": 1366, "symmetry": "Ag", "relative_intensity": null, "raman_active": true, "kinetic_energy": "C 63%, O 32%", "motion": "stretches C–O"}, {"frequency_cm-1": 1368, "symmetry": "Au", "relative_intensity": 97, "raman_active": false, "kinetic_energy": "C 68%, O 28%", "motion": "stretches C–O"}, {"frequency_cm-1": 1388, "symmetry": "Au", "relative_intensity": 7, "raman_active": false, "kinetic_energy": "C 93%", "motion": "stretches C–C antisymmetrically"}, {"frequency_cm-1": 1392, "symmetry": "Ag", "relative_intensity": null, "raman_active": true, "kinetic_energy": "C 93%", "motion": "stretches C–C antisymmetrically"}, {"frequency_cm-1": 1417, "symmetry": "Au", "relative_intensity": 37, "raman_active": false, "kinetic_energy": "C 79%, O 19%", "motion": "stretches C–O"}, {"frequency_cm-1": 1437, "symmetry": "Ag", "relative_intensity": null, "raman_active": true, "kinetic_energy": "C 78%"}, {"frequency_cm-1": 1452, "symmetry": "Au", "relative_intensity": 8, "raman_active": false, "kinetic_energy": "C 80%, H 15%", "motion": "stretches C–C"}, {"frequency_cm-1": 1452, "symmetry": "Ag", "relative_intensity": null, "raman_active": true, "kinetic_energy": "C 79%, H 15%", "motion": "stretches C–C"}, {"frequency_cm-1": 1464, "symmetry": "Au", "relative_intensity": 5, "raman_active": false, "kinetic_energy": "C 82%", "motion": "stretches C–C"}, {"frequency_cm-1": 1473, "symmetry": "Ag", "relative_intensity": null, "raman_active": true, "kinetic_energy": "C 81%", "motion": "stretches C–C"}, {"frequency_cm-1": 1574, "symmetry": "Au", "relative_intensity": 61, "raman_active": false, "kinetic_energy": "C 71%, O 28%", "motion": "stretches C–O antisymmetrically"}, {"frequency_cm-1": 1583, "symmetry": "Au", "relative_intensity": 51, "raman_active": false, "kinetic_energy": "C 71%, O 24%", "motion": "stretches C–O antisymmetrically"}, {"frequency_cm-1": 1584, "symmetry": "Ag", "relative_intensity": null, "raman_active": true, "kinetic_energy": "C 72%, O 25%", "motion": "stretches C–O antisymmetrically"}, {"frequency_cm-1": 1601, "symmetry": "Ag", "relative_intensity": null, "raman_active": true, "kinetic_energy": "C 68%, O 28%", "motion": "stretches C–O antisymmetrically"}, {"frequency_cm-1": 1607, "symmetry": "Ag", "relative_intensity": null, "raman_active": true, "kinetic_energy": "C 76%, O 19%"}, {"frequency_cm-1": 1620, "symmetry": "Au", "relative_intensity": 12, "raman_active": false, "kinetic_energy": "C 72%, H 15%"}, {"frequency_cm-1": 1633, "symmetry": "Au", "relative_intensity": 15, "raman_active": false, "kinetic_energy": "C 73%, H 17%"}, {"frequency_cm-1": 1633, "symmetry": "Ag", "relative_intensity": null, "raman_active": true, "kinetic_energy": "C 78%, H 16%", "motion": "stretches C–C antisymmetrically"}, {"frequency_cm-1": 1634, "symmetry": "Au", "relative_intensity": 22, "raman_active": false, "kinetic_energy": "C 77%, H 18%", "motion": "stretches C–C antisymmetrically"}, {"frequency_cm-1": 1636, "symmetry": "Ag", "relative_intensity": null, "raman_active": true, "kinetic_energy": "C 74%, H 20%", "motion": "stretches C–C antisymmetrically"}, {"frequency_cm-1": 1650, "symmetry": "Ag", "relative_intensity": null, "raman_active": true, "kinetic_energy": "H 63%, C 26%", "motion": "bends H₂O groups"}, {"frequency_cm-1": 1654, "symmetry": "Au", "relative_intensity": 8, "raman_active": false, "kinetic_energy": "H 55%, C 29%, O 15%", "motion": "bends H₂O groups"}, {"frequency_cm-1": 3179, "symmetry": "Ag", "relative_intensity": null, "raman_active": true, "kinetic_energy": "H 92%", "motion": "stretches C–H"}, {"frequency_cm-1": 3179, "symmetry": "Au", "relative_intensity": 1, "raman_active": false, "kinetic_energy": "H 92%", "motion": "stretches C–H"}, {"frequency_cm-1": 3182, "symmetry": "Ag", "relative_intensity": null, "raman_active": true, "kinetic_energy": "H 92%", "motion": "stretches C–H"}, {"frequency_cm-1": 3183, "symmetry": "Au", "relative_intensity": 0, "raman_active": false, "kinetic_energy": "H 92%", "motion": "stretches C–H"}, {"frequency_cm-1": 3192, "symmetry": "Au", "relative_intensity": 0, "raman_active": false, "kinetic_energy": "H 92%", "motion": "stretches C–H"}, {"frequency_cm-1": 3192, "symmetry": "Ag", "relative_intensity": null, "raman_active": true, "kinetic_energy": "H 92%", "motion": "stretches C–H"}, {"frequency_cm-1": 3300, "symmetry": "Au", "relative_intensity": 100, "raman_active": false, "kinetic_energy": "H 94%", "motion": "stretches O–H"}, {"frequency_cm-1": 3309, "symmetry": "Ag", "relative_intensity": null, "raman_active": true, "kinetic_energy": "H 94%", "motion": "stretches O–H"}, {"frequency_cm-1": 3745, "symmetry": "Ag", "relative_intensity": null, "raman_active": true, "kinetic_energy": "H 94%", "motion": "stretches O–H"}, {"frequency_cm-1": 3746, "symmetry": "Au", "relative_intensity": 32, "raman_active": false, "kinetic_energy": "H 94%", "motion": "stretches O–H"}]}, "ground_state": {"method": "r²SCAN+rVV10", "program": "dft", "energy_above_hull_meV_per_atom": 148, "magnetic_order": "ferromagnetic", "kind_of_order_is_decided_in_this_method": false}, "notes_on_the_results": {"notes": ["The second strongest line, at 1368 cm⁻¹, is 97% as strong as the strongest, so a small error could make them change places.", "The Born charges, as means over directions and each element's atoms, are 2.76 for Ca, 1.91 for Cu, 0.33 for H, 0.54 for C and −1.46 for O. A line's dipole needn't follow from the mean Born charges, since their principal values run from 0.90 to 2.80 for Cu, from 0.03 to 1.35 for H, from −0.78 to 3.47 for C and from −2.93 to −0.54 for O.", "The remaining notes are on the crystal's structure and ground state.", "The magnetic order is undecided, since the lowest states are too close to rank with confidence."]}, "run_times": {"this_property": ["r²SCAN+rVV10 finite-difference Γ-point phonons with their ground state (45 atoms, 45 k-points, spin-polarised): 48 min on 16 vCPUs (AMD EPYC).", "r²SCAN+rVV10 single point with Berry-phase polarisation, 136 runs (45 atoms, 80 k-points, spin-polarised): 40 s to 1.7 min each on 16 vCPUs, summing to 2.4 h.", "HSE06 single point (45 atoms, 12 k-points, spin-polarised): 57 s on 16 vCPUs (AMD EPYC).", "HSE06 DFPT permittivity and Born charges with their ground state (45 atoms, 12 k-points, further k-points of its own for the field's response, spin-polarised): 7.1 min on 32 vCPUs (AMD EPYC).", "Together these used 55 vCPU-hours."]}}